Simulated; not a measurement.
{"formula": "La2W2N5H", "space_group": "Amm2", "property": "relaxed structure and formation energy", "method": {"name": "r²SCAN", "program": "dft", "known_error": "On compounds other than oxides and halides in our tests, it missed measured formation enthalpies by 0.06 eV per atom and volumes by 1.6% on average. Its competing phases and elements may have used any of our builds. Put on one zero, their energies agreed within 0.13 meV per atom in nine of ten, but about one magnetic run in fifty ended in another state."}, "notes": ["The values with spin–orbit coupling rest on a further run, with no atom moved. All the others leave it out.", "The hull is built from a list of measured and predicted phases of these elements, in the same method. Most of those were relaxed by a learned potential and then loosely by DFT, which in a few left the potential's cell as it was.", "In our tests the cohesive energies of 22 transition metals missed by 0.4 eV per atom on average, and a compound carries its elements' errors in proportion.", "The states at the Fermi level are averaged over about 0.1 eV.", "A label such as La1 counts that element's sites, in the structure's order.", "The formation energy is relative to double hcp La, bcc W, N₂ molecules and H₂ molecules.", "Our list of phases has no other structure of this formula, so none was compared."], "values": {"formation_energy_eV_per_atom": -1.122, "energy_above_hull_meV_per_atom": 0, "cohesive_energy_eV_per_atom": 6.13, "band_gap_eV": 0.0, "states_at_fermi_level_per_eV_per_atom": 0.25, "unenhanced_sommerfeld_coefficient_mJ_per_K2_per_mol_of_atoms": 0.58, "density_g_per_cm3": 9.53, "volume_Å3_per_atom": 12.48, "magnetic_order": "none", "formation_energy_with_spin_orbit_eV_per_atom": -1.114, "band_gap_with_spin_orbit_eV": 0.0, "states_at_fermi_level_with_spin_orbit_per_eV_per_atom": 0.25, "dimensions_of_bonding": 3, "is_polar": true, "nearest_neighbours_Å": {"W–N": 1.9, "W–H": 2.02, "La–H": 2.59, "La–N": 2.66}, "neighbours": {"La1": "10 N at 2.66 to 2.91 Å, 2 H at 3.21 Å, 8 W (4 at 3.38 and 4 at 3.49 Å) and 5 La (2 at 3.87, 1 at 3.89 and 2 at 4.02 Å) [LaN₁₀H₂ cuboctahedron]", "La2": "2 H at 2.59 Å, 10 N at 2.69 to 2.93 Å, 8 W (4 at 3.38 and 4 at 3.49 Å) and 5 La (2 at 3.87, 1 at 3.89 and 2 at 4.02 Å) [LaH₂N₁₀ cuboctahedron]", "W": "5 N at 1.90 to 2.05 Å, 1 H at 2.02 Å and 8 La (4 at 3.38 and 4 at 3.49 Å) [WN₅H octahedron, uneven bonds, angles 82 to 95°]", "N1, N2 and N3": "2 W at 1.90 to 2.05 Å (169 to 171° apart) and 4 La at 2.66 to 2.93 Å", "H": "2 W at 2.02 Å (155° apart) and 4 La (2 at 2.59 and 2 at 3.21 Å)"}, "shortest_distances_of_other_pairs_Å": {"W–W": 3.8}, "lowest_mixture_of_other_formulas": [{"formula": "La2WN4", "space_group": "Fddd", "share_of_atoms": 0.7, "formation_energy_eV_per_atom": -1.408, "structure_is_by_analogy": true}, {"formula": "WN2H2", "space_group": "R3m", "share_of_atoms": 0.25, "formation_energy_eV_per_atom": -0.54, "structure_is_from": "our own calculations"}, {"formula": "W", "share_of_atoms": 0.05}], "energy_above_that_mixture_meV_per_atom": -1}, "structure": {"cell": {"a": 4.018, "b": 7.737, "c": 8.029}, "sites": [["La", "2a", 0, 0, 0], ["La", "2a", 0, 0, 0.4844], ["W", "4e", 0.5, 0.2546, 0.7424], ["N", "2b", 0.5, 0, 0.262], ["N", "4d", 0, 0.2302, 0.7386], ["N", "4e", 0.5, 0.2242, 0.9874], ["H", "2b", 0.5, 0, 0.6888]], "relaxed_in": "r²SCAN", "before_relaxation": {"source": "a calculated one, made by putting other elements into a structure from the Materials Project or the Crystallography Open Database and relaxing it with the learned potential PET-OMat", "space_group": "Amm2", "cell": {"a": 4.005, "b": 7.707, "c": 8.121}, "sites": [["La", "2a", 0, 0, 0], ["La", "2a", 0, 0, 0.4858], ["W", "4e", 0.5, 0.2499, 0.7413], ["N", "2b", 0.5, 0, 0.2551], ["N", "4d", 0, 0.2212, 0.7395], ["N", "4e", 0.5, 0.2333, 0.9898], ["H", "2b", 0.5, 0, 0.6945]]}}, "notes_on_the_results": {"notes": ["DFT reaches this structure both by itself and after a learned potential has taken the relaxation's first steps. No distortion of lower symmetry was looked for, except any that an order of spins or orbitals brings, so the crystal may be unstable against one.", "Through its 10 N and 2 H, each La shares faces with 6 La and 8 W, and corners with 12 La. Through its 5 N and 1 H, W shares faces with 8 La, and corners with 6 W (W–N/H–W 155 to 171°).", "No lower state came from starting with parallel or opposed spins."]}, "run_times": {"relaxation_and_ground_state": ["The learned potential PET-MAD, first guess at the structure, which DFT may not use (10 atoms): 16 s on 4 vCPUs (Intel Xeon).", "r²SCAN single point, 14 runs: from 7 s (10 atoms, 288 k-points, light settings) to 82 s (10 atoms, 250 k-points, spin-polarised, light settings) on 4 vCPUs, summing to 6.4 min.", "r²SCAN relaxation, 2 runs (10 atoms): 21 s (300 k-points, 11 steps) and 21 s (128 k-points, 6 steps) on 4 vCPUs.", "r²SCAN relaxation (10 atoms, 686 k-points, 5 steps): 17 s on 16 vCPUs (AMD EPYC).", "r²SCAN single point with band energies (10 atoms, 350 k-points, bands at 274 k-points): 35 s on 4 vCPUs (Intel Xeon 6975P-C).", "r²SCAN single point with density of states (10 atoms, 192 k-points, 1,536-point k-mesh for the density of states): 20 s on 4 vCPUs (AMD EPYC 9R45).", "r²SCAN+SOC single point with density of states (10 atoms, 192 k-points, 1,536-point k-mesh for the density of states): 3.0 min on 4 vCPUs (Intel Xeon Platinum 8124M).", "Together these used 50 vCPU-minutes."]}}